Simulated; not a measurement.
{"what": "One Xe atom of 4 eV hits bare Pt(111), at 45° from the normal, as an ion from a plasma would", "aimed_at": "point 16 of an evenly scattered sequence, travelling at 286° from the x axis", "series": "Other records change one of the energy, the projectile, the angle, the aim and the surface.", "method": "Born–Oppenheimer dynamics on r²SCAN forces from plane-wave PAW DFT in VASP, at a cutoff of 400 eV, with the PAW files Pt and Xe_GW, the Γ point, Gaussian smearing of 0.2 eV and no dipole correction. Our script moved the atoms by velocity Verlet, with a varying time step. The slab was relaxed in r²SCAN, to forces of 0.02 eV/Å, and starts at rest, with no thermal or zero-point motion. The Xe arrives as a neutral atom with 4 eV far from the surface, and stands for an ion that has been neutralised on its way in. The atoms at the slab's back are on weak springs, with friction and a mass of at least 16 daltons, so that they take up the shock as a deep solid would. Atoms over 5.5 Å to the side of the first contact have a weaker friction, which takes up what would have spread sideways, unless the projectile has touched them or they're off their sites. Spin-polarised states are tried as atoms come loose, but only for H and for those with two or more unpaired electrons when free, and not always for fast ones, which can be taken out from 1 Å beyond a bond's length. If a trial's state is lower, and the atom or group that gains the moment is loose, that gets the difference back as motion, having been pulled back by too high a state. Otherwise the difference is lost. Whatever comes clear of the slab is taken out of the cell, and its energy is corrected for the rest of its way by calculating it and the slab apart. The run ends 60 fs after the last atom had 1 eV or was on its way out, or at a limit of time or steps. It goes on for up to 510 fs after the hardest collision while a halogen, or a projectile heavier than He, is driven in and most of the energy is potential, since it may then rebound. If a bond has changed, an atom other than H is over 2 Å from its place, or the slab has gained or lost an atom, it's then relaxed with its back held, which is a sudden quench.", "surface": "The slab was cut from the bulk crystal, with 5 atomic layers. The lowest 2 are held at the bulk's places. For this impact it was repeated sideways, to 2.33 times the area. The cell is Pt₁₄₀, over 187 Å², and 9.0 Å thick. Here only 28 atoms count as its back, and the rest are free.", "known_errors": "This is one trajectory, and no yield or mean. The first collision changes smoothly with the aim and the energy, but what leaves and what damage stays can change wholly with a shift of a few tenths of an Å, as a real surface's vibrations would bring. The surface is undamaged, where one under a plasma is soon disordered. The electrons stay in their ground state, so an ion's neutralisation energy and any heating of the electrons are left out. The usual cells' sizes and frictions were tested with the learned potential NEP89 and a ZBL repulsion, on 780 impacts of Ar at 25 to 75 eV on 13 surfaces, against cells of about 800 to 1,500 atoms, which for the amorphous ones were wider but no deeper. The projectile's fate was the same in 97%, and the energy that it kept differed by a mean 0.4% of the impact's. Where either cell lost an atom off its top, both lost as many in about 70%. The counts of broken bonds differed by 28% of their mean. In r²SCAN this method passed our check against measured scattering and trapping of noble gases on Pt and W, which doesn't test damage or sputtering. For Xe of 4 to 14 eV on Pt(111), the 89 of 96 trajectories that left at the measured angles lost a mean 47% of their energy, against 53% measured at 800 K (Rettner, Barker and Bethune, Phys. Rev. Lett. 67, 2183 (1991), read off a later replot). Their mean error was 11% of the loss, and 34% of its larger changes, of which 94% had the right sign. That met the mark that we had set beforehand. Of He atoms of 8, 15 and 25 eV on W(100), in a narrower cell of 64 atoms with the c(2×2) reconstruction, 0 of 32, 4 of 32, 9 of 32 weren't reflected, which a thin slab and a short run overstate, against 1%, 6%, 20% measured (van Gorkum and Kornelsen, Radiat. Eff. 52, 25 (1980)). That met the mark that we had set beforehand.", "depths": "Depths count down from the host's top, which is the highest atom of its own elements in the slab at rest, outside any loose molecule, and are negative above that. Bonds are judged by distance.", "first_atoms_near_the_line_of_flight_in_r²SCAN": [{"atom": "Pt", "depth_Å": 0.0, "off_the_line_by_Å": 1.61, "bonded_to": "9 Pt", "its_shortest_bond_Å": 2.77, "Bader_charge_e": -0.05}, {"atom": "Pt", "depth_Å": 0.0, "off_the_line_by_Å": 1.2, "bonded_to": "9 Pt", "its_shortest_bond_Å": 2.77, "Bader_charge_e": -0.05}, {"atom": "Pt", "depth_Å": 0.0, "off_the_line_by_Å": 1.51, "bonded_to": "9 Pt", "its_shortest_bond_Å": 2.77, "Bader_charge_e": -0.05}, {"atom": "Pt", "depth_Å": 2.33, "off_the_line_by_Å": 1.48, "bonded_to": "12 Pt", "its_shortest_bond_Å": 2.77, "Bader_charge_e": 0.04}], "outcome_in_r²SCAN": "The Xe is reflected, and keeps 2.54 eV (63.5% of its energy). Nothing else leaves within 527 fs. No bond is left broken or new.", "the_trajectory_in_r²SCAN": {"fs": 527, "steps": 93, "the_projectile's_greatest_depth_Å": -2.06, "its_closest_approaches_Å": {"Pt": 2.38}, "what_came_clear": [{"what": "Xe", "through": "the top", "clear_after_fs": 467, "kinetic_energy_far_away_eV": 2.54, "degrees_from_the_normal": 62, "turned_by_degrees": 73, "cost_of_the_rest_of_its_way_when_taken_out_eV": 0.07}], "greatest_kinetic_energy_of_one_of_the_slab's_atoms_eV": {"Pt": {"in_the_trajectory": 0.35, "from_a_head-on_collision_of_two_free_atoms": 3.85}}, "where_the_energy_is_at_the_end_eV": {"the_motion_of_all_that_left": 2.54, "the_motion_of_all_that_stayed": 0.49, "potential_energy": 0.47, "taken_up_by_friction": 0.45, "lost_by_the_total's_error": 0.05}, "some_steps": {"columns": ["fs", "the projectile's depth, Å", "its kinetic energy, eV", "its nearest atom, Å", "the slab's kinetic energy, eV", "the potential energy, eV"], "rows": [[1.3, -4.28, 4.06, "Pt 4.46", 0.0, -0.06], [27.2, -3.83, 4.1, "Pt 3.99", 0.0, -0.1], [53.6, -3.36, 4.12, "Pt 3.44", 0.0, -0.12], [80.1, -2.9, 4.05, "Pt 2.93", 0.0, -0.05], [107.2, -2.45, 3.53, "Pt 2.51", 0.02, 0.45], [130.8, -2.17, 2.62, "Pt 2.38", 0.18, 1.19], [136.8, -2.13, 2.51, "Pt 2.40", 0.27, 1.22], [172.8, -2.08, 2.4, "Pt 2.70", 0.54, 1.06], [244.8, -2.52, 2.6, "Pt 3.03", 0.43, 0.92], [316.8, -3.23, 2.72, "Pt 3.47", 0.51, 0.68], [388.8, -3.96, 2.67, "Pt 4.17", 0.77, 0.35], [460.8, -4.66, 2.62, "Pt 4.73", 0.41, 0.61], [502.8, null, null, null, 0.45, 0.55]]}}, "the_hardest_collision": {"about": "The step with the greatest force on the projectile, before anything had left. Its potential energy counts from the slab at rest and the projectile far away, and is a single point in each method on r²SCAN's structures. ", "fs": 130.8, "depth_Å": -2.17, "nearest_atom": "Pt", "distance_Å": 2.38, "r²SCAN_force_eV_per_Å": 4.8, "the_projectile's_kinetic_energy_eV": 2.62, "potential_energy_eV": {"r²SCAN": 1.19, "r²SCAN+rVV10": 0.89, "PBEsol": 0.8, "RPBE": 1.87}, "the_methods'_spread": "1.07 eV, which is 27% of the impact's energy"}, "starting_structure": {"about": "36 atoms at and beneath the first contact, relaxed in r²SCAN. All places are in Cartesian Å, with x and y from the aim, and z from the host's top. The line of flight crosses x = y = 0 at z = 2.00.", "cell": [[14.422, 2.776, 0.0], [-9.615, 11.102, 0.0], [0.0, 0.0, 23.0]], "atoms": ["Pt -0.63 0.66 0.00", "Pt -3.04 2.05 0.00", "Pt -0.63 -2.12 0.00", "Pt -3.04 -0.73 0.00", "Pt 1.77 4.82 0.00", "Pt 4.17 0.66 0.00", "Pt 4.17 3.44 0.00", "Pt 1.77 -3.50 0.00", "Pt -5.44 3.44 0.00", "Pt 1.77 2.05 0.00", "Pt -0.63 3.43 0.00", "Pt 1.77 -0.73 0.00", "Pt -3.04 4.83 0.00", "Pt -0.63 6.21 0.00", "Pt -5.44 0.66 0.00", "Pt -3.04 -3.50 0.00", "Pt 4.17 -2.12 0.00", "Pt 0.97 0.66 -2.33", "Pt -1.43 2.05 -2.33", "Pt -1.43 -0.72 -2.33", "Pt 0.97 3.44 -2.33", "Pt 0.97 -2.11 -2.33", "Pt -3.84 0.66 -2.33", "Pt 3.37 2.05 -2.33", "Pt -1.43 4.83 -2.33", "Pt 3.38 -0.73 -2.33", "Pt -3.83 3.44 -2.33", "Pt -1.43 -3.50 -2.33", "Pt -3.84 -2.11 -2.33", "Pt 3.38 4.83 -2.33", "Pt 0.97 6.22 -2.33", "Pt 0.17 2.05 -4.62", "Pt 0.17 -0.72 -4.62", "Pt -2.23 0.67 -4.62", "Pt 2.57 0.67 -4.62", "Pt -2.23 3.44 -4.62"]}, "run_times": ["r²SCAN relaxation in VASP (140 atoms): 4,048 s on 32 vCPUs (AMD EPYC).", "single points of a free atom or molecule in VASP, in several spin states (r²SCAN) (1 atoms): 139 s on 16 vCPUs (AMD EPYC).", "a leg of a r²SCAN trajectory in VASP (141 atoms): 9,956 s on 32 vCPUs (AMD EPYC).", "single points in VASP (r²SCAN, r²SCAN+rVV10, PBEsol, RPBE), 2 runs (140 to 141 atoms): 979 to 1,139 s each on 32 vCPUs (AMD EPYC, Intel Xeon).", "single points of a free atom or molecule in VASP, in several spin states (r²SCAN, r²SCAN+rVV10, PBEsol, RPBE) (1 atoms): 111 s on 16 vCPUs (AMD EPYC).", "r²SCAN single point in VASP, with Bader's charges by critic2 (140 atoms): 1,088 s on 32 vCPUs (Intel Xeon)."]}